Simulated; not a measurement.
{"material": "Pm-3m FeNi₃(111) on Fm-3m Cu(111)", "family": "joints between two conductors", "design": {"substrate": "Cu", "film": "FeNi3", "fit": 1}, "method": "One abrupt interface between two stoichiometric slabs in vacuum, at 0 K, with the film strained to the substrate. Each crystal was relaxed beforehand in r²SCAN+rVV10 in VASP. The learned potential PET-MAD ranked its faces and endings, and with D3 chose the arrangement, and but for a ferromagnet set the film's thinning and inner displacements and each slab's far face, which DFT holds as they are. r²SCAN+rVV10 in our DFT code (PAW, 480 eV, dipole correction) relaxed up to 6 Å on each side of the interface, and the same atoms of each slab alone, for up to three pairs of endings. The values are those of the pair with the highest work of separation less what its two cuts cost in the potential.", "check_against_measurements": {"summary": "The works were compared with published values for 30 pairs. The 6 pairs of solid elements, whose values rest on estimated surface energies, were 0.27 J/m² off (root mean square), but the 24 of a metal on a carbide, nitride or boride, mostly measured as liquid drops and then raised by 28% (the median by which the solid metals' calculated surface energies exceed their liquids' measured surface tensions), were 1.3 J/m² too high on average, and their differences hardly beat predicting none (1.15 against 1.26 J/m²). The work functions of 41 faces, nearly all of elements, were 0.31 eV off, and 0.11 eV too low on average. Works between other compounds, and the distance, are unchecked. About a fifth of the library was added after this comparison: most of its magnets, ordered alloys and semimetals, every crystal of over 24 atoms, and those with Pr, Nd or a noble gas.", "properties": {"work of separation": {"bar": "missed, with an error in a change of 1.18 J/m², against a bar of 0.45 and 1.44 for predicting no change", "least_change_taken_as_resolved": "1.45 J/m²"}, "contact potential": {"bar": "missed, with an error in a change of 0.41 eV, against a bar of 0.30 and 0.82 for predicting no change", "least_change_taken_as_resolved": "0.45 eV"}}}, "warnings": ["Nothing tests whether the two crystals would react, or whether this interface could be grown. Other faces, endings or oxygen contents can give very different values."], "substrate": {"formula": "Cu", "space_group": "Fm-3m", "lattice_lengths_A": [3.569, 3.569, 3.569], "face": "(111)", "cells_in_the_ending": 1, "outer_planes_before_relaxing": "Cu, Cu at 2.1 Å", "bare_work_function_eV": 4.93}, "film": {"formula": "FeNi3", "space_group": "Pm-3m", "lattice_lengths_A": [3.505, 3.505, 3.505], "face": "(111)", "cells_in_the_ending": 1, "outer_planes_before_relaxing": "FeNi₃, FeNi₃ at 2.0 Å", "bare_work_function_eV": 5.08}, "fit": "1 cell of FeNi₃(111) on 4 of Cu(111), with [1-10] along [10-1], in 22.1 Å² and 48 atoms; the film is strained by +1.8% and +1.8% in the plane and −2.0% along its normal", "values": {"work_of_separation_J_per_m2": 4.2, "shortest_distance_across_A": 2.5, "contact_potential_eV": 0.15}, "standard_errors": {}, "definitions": {"work_of_separation_J_per_m2": "The energy to part the interface into two relaxed slabs, with the film still strained.", "shortest_distance_across_A": "The shortest distance between an atom of the substrate and one of the film.", "contact_potential_eV": "The film's work function less the substrate's, on the bare faces that join."}, "search": ["the learned potential PET-MAD, with D3's dispersion, relaxed 32 placings, and has a work of separation of 4.75 J/m² for this one", "FeNi₃ ends, before relaxing and in one cell of its face, in FeNi₃, FeNi₃ at 2.0 Å", "the potential has no spin, and was given Cr in place of Fe", "in the search, ferromagnetic FeNi₃ kept its bulk's structure throughout"], "other_endings": [], "bonding": "shortest distance across 2.50 Å (Ni–Cu, the film's atom first); contacts within 1.17 times their covalent radii and 0.7 Å of both atoms' shortest: Ni–Cu 40.8 per nm² at 2.50–2.51 Å, Fe–Cu 13.6 per nm² at 2.54 Å", "structure": {"cell_A": [[5.048, 0.0, 0.0], [-2.524, 4.372, 0.0], [0.0, 0.0, 35.84]], "symbols": "Cu Cu Cu Cu Cu Cu Cu Cu Cu Cu Cu Cu Cu Cu Cu Cu Cu Cu Cu Cu Cu Cu Cu Cu Fe Ni Ni Ni Fe Ni Ni Ni Fe Ni Ni Ni Fe Ni Ni Ni Fe Ni Ni Ni Fe Ni Ni Ni", "substrate_atoms": 24, "positions_from_the_learned_potential_A": [[1.26, 0.72, 6.86], [-0.0, 1.45, 8.88], [0.0, 0.0, 10.92], [1.27, 0.73, 12.95], [-0.0, 1.45, 14.99], [-2.52, 4.36, 17.04], [0.0, 2.91, 6.86], [-1.26, 3.64, 8.88], [-1.26, 2.19, 10.92], [0.01, 2.91, 12.95], [-1.26, 3.64, 14.97], [-1.26, 2.18, 17.04], [3.79, 0.72, 6.86], [2.52, 1.45, 8.88], [2.53, 0.0, 10.92], [3.79, 0.73, 12.95], [2.53, 1.45, 14.99], [-0.0, 4.36, 17.04], [2.52, 2.91, 6.86], [1.26, 3.64, 8.88], [1.27, 2.19, 10.92], [2.53, 2.91, 12.95], [1.27, 3.64, 14.99], [1.26, 2.18, 17.01], [1.27, 2.18, 28.98], [0.0, 4.36, 28.98], [2.53, 4.36, 28.98], [3.79, 2.18, 28.98], [-1.26, 3.63, 27.0], [0.0, 1.45, 27.0], [2.53, 1.45, 27.0], [1.27, 3.63, 27.0], [3.79, 0.72, 25.02], [2.53, 2.91, 25.02], [0.0, 2.91, 25.02], [1.27, 0.72, 25.02], [1.27, 2.18, 23.04], [0.0, 4.36, 23.04], [2.53, 4.36, 23.04], [3.79, 2.18, 23.04], [-1.26, 3.63, 21.05], [0.0, 1.45, 21.05], [2.53, 1.45, 21.05], [1.27, 3.63, 21.05], [3.79, 0.72, 19.07], [2.53, 2.91, 19.07], [0.0, 2.91, 19.07], [1.27, 0.72, 19.07]], "relaxed_positions_A": [[1.26, 0.72, 6.86], [-0.0, 1.45, 8.88], [0.0, 0.0, 10.92], [1.27, 0.73, 12.95], [0.01, 1.45, 15.0], [-2.51, 4.36, 17.04], [0.0, 2.91, 6.86], [-1.26, 3.64, 8.88], [-1.26, 2.19, 10.92], [0.01, 2.91, 12.95], [-1.25, 3.64, 14.99], [-1.25, 2.18, 17.04], [3.79, 0.72, 6.86], [2.52, 1.45, 8.88], [2.53, 0.0, 10.92], [3.79, 0.73, 12.95], [2.53, 1.45, 15.0], [0.0, 4.36, 17.04], [2.52, 2.91, 6.86], [1.26, 3.64, 8.88], [1.27, 2.19, 10.92], [2.53, 2.91, 12.95], [1.27, 3.64, 15.0], [1.27, 2.18, 17.05], [1.27, 2.18, 29.03], [0.01, 4.36, 29.03], [2.53, 4.36, 29.03], [3.79, 2.18, 29.03], [-1.25, 3.63, 27.05], [0.01, 1.45, 27.05], [2.53, 1.45, 27.05], [1.27, 3.63, 27.05], [3.79, 0.72, 25.07], [2.53, 2.91, 25.07], [0.01, 2.91, 25.07], [1.27, 0.72, 25.07], [1.27, 2.18, 23.07], [0.0, 4.36, 23.07], [2.53, 4.36, 23.07], [3.79, 2.18, 23.07], [-1.25, 3.63, 21.03], [0.01, 1.45, 21.08], [2.53, 1.45, 21.07], [1.27, 3.63, 21.08], [3.79, 0.72, 19.12], [2.53, 2.91, 19.08], [0.01, 2.91, 19.08], [1.27, 0.72, 19.08]], "largest_force_eV_per_A": 0.021}, "run_times": ["structure search with the learned potential PET-MAD and D3 (48 atoms): 67 s on 16 vCPUs (AMD EPYC).", "r²SCAN+rVV10 relaxation of a slab in our DFT code, 3 runs (24 to 48 atoms): 22 to 405 s each on 16 vCPUs (AMD EPYC, Intel Xeon).", "r²SCAN+rVV10 single point of a slab in our DFT code, 3 runs (24 to 48 atoms): 17 to 505 s each on 16 vCPUs (AMD EPYC, Intel Xeon)."]}